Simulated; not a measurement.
{"formula": "Na3PaF8", "space_group": "I4/mmm", "property": "band gap under pressure", "method": {"name": "r²SCAN, from cells of slightly less and more volume with the shape and atoms relaxed, at 0 K", "program": "dft", "known_error": "In our tests of r²SCAN on nine mostly stiff crystals without moments, the gap's dE/d ln V was on average 1.0 eV from the measured one and its dE/dP 7 meV per GPa, though a soft crystal's error per GPa can be many times that."}, "notes": ["The slopes leave out spin–orbit coupling, which can change them.", "The remaining notes are on the crystal's structure and ground state.", "Few compounds of Pa have been made, so a missing competing phase is likelier than usual.", "Where empty 5f levels set the gap, that in r²SCAN can be far narrower than a hybrid functional's, and we haven't tested it against measurement.", "With spin–orbit coupling a gap in r²SCAN is usually too narrow, so it needn't be nearer the real one than the gap without."], "values": {"gap_slope_with_pressure_meV_per_GPa": 25.2, "gap_slope_with_log_volume_eV": -1.24, "least_direct_gap_slope_with_log_volume_eV": -1.27, "hydrostatic_bulk_modulus_GPa": 49.1}, "structure": {"cell": {"a": 5.423, "c": 10.817}, "sites": [["Na", "2a", 0, 0, 0], ["Na", "4d", 0, 0.5, 0.25], ["Pa", "2b", 0, 0, 0.5], ["F", "16m", 0.2351, 0.2351, 0.3822]], "relaxed_in": "r²SCAN", "starting_structure": "a measured one from the Crystallography Open Database"}, "ground_state": {"method": "r²SCAN", "program": "dft", "energy_above_hull_meV_per_atom": 0, "band_gap_eV": 4.94, "band_gap_with_spin_orbit_eV": 4.73, "magnetic_order": "none"}, "notes_on_the_results": {"notes": ["With 2% less and more volume (steps of 0.02 in ln V), and the shape and atoms relaxed, the pressure changes by +1.04 and −0.92 GPa, which is a bulk modulus of 49.1 GPa. Each 1% of volume changes a by 0.34% and c by 0.33%.", "The r²SCAN gap changes by +26 meV when squeezed and by −23 meV when stretched, so dE/d ln V is −1.24 eV and dE/dP is 25.2 meV per GPa.", "The least direct gap changes by +27 meV when squeezed and by −24 meV when stretched, so its dE/d ln V is −1.27 eV and its dE/dP is 25.8 meV per GPa."]}, "run_times": {"this_property": ["r²SCAN relaxation in a fixed cell, 5 runs (12 atoms, 245 k-points): from 4 s (1 step) to 15 s (3 steps) on 16 vCPUs (AMD EPYC), summing to 45 s.", "r²SCAN single point with band energies, 3 runs (12 atoms, 75 k-points, bands at 41 k-points): 10 to 12 s each on 4 vCPUs (AMD EPYC), summing to 33 s.", "Together these used 14 vCPU-minutes."]}}